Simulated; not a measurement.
{"property": "formation energy and charge levels of a defect in a 2D semiconductor or insulator", "host": "monolayer SnS₂ (1T)", "formula": "SnS2", "defect": "an adatom of Ta", "symbol": "Ta_ad", "series": ["Adatoms on monolayer SnS₂, with what is put in changing", "Monolayers with Ta as an adatom, with the host changing"], "method": "Plane-wave PAW DFT in our DFT code, on a free-standing monolayer that repeats only in its plane, with no symmetry and no vibrations. r²SCAN+rVV10 made 103 rough relaxations in a cell of 36 sites at one k-point, from different sites, remade bonds, random moves and net spins, and from the lowest neutral shapes among 120 relaxations in a learned potential. The search had no starts from the learned potential PET-MAD. In 3,051 other cases its starts gave a neutral form over 0.1 eV (4% of a typical gap) below the other first starts' in 1.0%, and such a form of another defect in 2.4%. That test covered only neutral states. r²SCAN+rVV10 relaxed the lowest few at each charge in the main cell of 108 sites at Γ, and HSE06, which has no dispersion here, relaxed the lowest few of those, and each charge's shape at the next. r²SCAN+rVV10 also tried HSE06's lowest. rev-vdW-DF2 relaxed only r²SCAN+rVV10's lowest, or failing that HSE06's. Each of these three functionals has its own lattice, which is held. Forces were brought under 0.025 eV/Å. The charges from −2 to +2 were tried. The screened hybrid is a single point on HSE06's structure. It is r²SCAN with a share of exact exchange that follows the sheet's calculated screening, from 13% at short range to 100% at long range. Spin–orbit coupling is only in the values that name it, which are single points with any moment along the normal. Each listed charge's lowest state in the main cell was tested by our DFT code's search for lower electronic states. A charged cell is corrected to a lone defect by our own form of the dielectric-slab correction (after Komsa and others, Phys. Rev. X 4, 031044), with r²SCAN+rVV10's static polarisabilities and the far atoms' potentials.", "lab_check_and_known_error": "This kind missed its lab check for levels, sites and ionisation energies, and passed it for the type of doping. The levels were measured by tunnelling in Mo and W dichalcogenides on substrates, while these sheets are free, and are themselves uncertain by 0.1 to 0.35 eV. With spin–orbit shifts added, HSE06's one-electron levels missed 21 measured depths by 0.30 eV on average (14% of the gap, against a mark of 10%), mostly by being shallower, and ordered 87% of clearly different pairs rightly. Its charge transition levels missed 12 by 0.29 eV (15%), the screened hybrid's by 0.27 (14%), and both ordered only 55% rightly. HSE06 had the measured type of doping in 24 of 26 cases, and the site, shape or spin in 10 of 14, some of them measured on thicker crystals, and two hosts' ionisation energies missed by 3% on average. Before doubtful measurements were set aside those were 25 of 29, 10 of 15 and, for three hosts, 6%. No formation energy was checked against a measurement. In r²SCAN+rVV10, and mostly in Mo and W dichalcogenides, a cell about twice as large moved formation energies and levels by 0.02 eV on average (under 1% of the mean energy or gap), though a shallow carrier's can move by 0.2. In that functional VASP repeated 49 formation energies to 0.02 eV on average (0.7% of their mean size), and 99 levels to under 0.01 eV (0.3% of the gap). In 59 cases from across this kind, a search with three times the starts found an HSE06 state that was over 0.1 eV lower (4% of a typical gap) at 10 of 195 charges, by up to 0.85 eV, though at none in a Mo or W dichalcogenide.", "definitions": "A defect counts as named while its guests stay near their sites and no other atom leaves its own by most of a bond. Other defects of the same atoms, such as swaps, weren't searched in full. Charge transition levels are thermodynamic, between the lowest shapes and spins found at each charge, and include the weakly screened energy of charging a sheet in vacuum. Of the band gaps, only the screened hybrid's and G₀W₀'s have that energy too, so a level just beyond another method's edge (a negative depth) can be inside a free sheet's gap. The screened hybrid's depths can be a few tenths of an eV too large, as its gap is mostly wider than G₀W₀'s and lacks spin–orbit coupling. A substrate or a dielectric would narrow the gap, and make donors and acceptors shallower. A carrier spreads over the cell if its mean weight on the outer half of the atoms is over 60% of that on all. A charge that is only such a carrier isn't counted, and a method that doesn't hold a charge has no value for its levels. A defect that is positive at mid-gap acts as a donor, and one that is negative as an acceptor, while a neutral one may still be a deep trap. There two charges are given where a level lies within 0.1 eV, and a neutral defect's spread carrier counts as given up. The screening length is 2π times the in-plane polarisability. One-electron levels are Kohn–Sham eigenvalues above that method's valence band, aligned by the far atoms with no charge correction. They're among the ten bands on either side of the last filled one, less those that spread over the cell. Without spin or spin–orbit coupling each holds two electrons. HSE06's solid reservoirs have r²SCAN+rVV10's cells, which are scaled to its own minimum unless they hold layers, chains or molecules. In a limit that is rich in one of the host's elements, the monolayer sets the other's, and no further compound is considered. A method in which the monolayer is unstable against its elements has no such limits. Heights count from the bent sheet, and nearest atoms are in Å from the defect's middle, with z along the normal. Moments are Hirshfeld's. A small v is a vacancy.", "notes": ["In HSE06 and r²SCAN+rVV10 neutral Ta_ad is metastable, since the same atoms are lower as another defect, which is described at the end. No barrier between them was calculated, and no other neutral value is of that form.", "Ta_ad(+1) is counted, in r²SCAN+rVV10 and the runs that start from it, with a net spin of 0 μB.", "Ta_ad(0) is counted, in r²SCAN+rVV10 and the runs that start from it, with another shape. There: One Ta lies 0.39 Å beyond the sheet's outer plane of atoms, in line with a site of Sn along the normal, with 3 S at 2.27 (×2) and 2.29 Å and 1 Sn at 2.70 Å. Of the host's atoms, these have drawn apart: S–Sn from 2.57 to 3.53 Å, S–Sn from 2.57 to 3.54 Å and S–Sn from 2.57 to 3.55 Å.", "Ta_ad(-1) is counted, in r²SCAN+rVV10 and the runs that start from it, with a net spin of 2 μB (but nearer 0 with spin–orbit coupling, where it's free) and another shape. There: One Ta lies 0.46 Å beyond the sheet's outer plane of atoms, in line with a site of Sn along the normal, with 3 S at 2.29 (×2) and 2.31 Å and 1 Sn at 2.69 Å. Of the host's atoms, these have drawn apart: S–Sn from 2.57 to 3.44 Å, S–Sn from 2.57 to 3.46 Å and S–Sn from 2.57 to 3.47 Å.", "At the charge -2, r²SCAN+rVV10 didn't hold a further electron at the defect.", "The charge +3 wasn't tried, and may be stable too."], "host_values": {"lattice_constants_Å": {"HSE06": [3.66], "r²SCAN+rVV10": [3.655], "rev-vdW-DF2": [3.683]}, "bonds_in_HSE06_Å": {"Sn–S": [2.56]}, "band_gap_eV": {"HSE06": 2.52, "screened hybrid": 3.58, "r²SCAN+rVV10": 1.95, "rev-vdW-DF2": 1.48, "r²SCAN+rVV10 with spin–orbit coupling": 1.96, "G₀W₀ from r²SCAN, on HSE06's structure": 3.38}, "valence_band_from_the_vacuum_eV": {"HSE06": -7.44, "screened hybrid": -8.03, "r²SCAN+rVV10": -7.11, "rev-vdW-DF2": -6.95, "r²SCAN+rVV10 with spin–orbit coupling": -7.11}, "static_screening_length_in_r²SCAN+rVV10_Å": 46.2, "carriers_trapped_by_the_perfect_sheet": {"about": "In the same cells and methods, the sheet with no defect was searched for a pair of holes or of electrons that traps itself, from joined atoms and broken bonds, and in HSE06 for a single carrier, from a few distortions. A positive depth means that they are lower trapped than in the band, and a negative one that the state is metastable. No barrier to trapping was calculated, and none of this was checked against a measurement.", "states": [{"carriers": "two holes", "structure_in_HSE06": "Of the host's atoms, these have drawn together: S–S from 3.66 to 2.11 Å. Of the host's atoms, these have drawn apart: S–Sn from 2.56 to 3.73 Å and S–Sn from 2.56 to 3.74 Å. The sheet bends by 0.2 Å across the cell.", "transition": "(+2/0)", "above_the_valence_band_eV": {"HSE06": 0.08, "screened hybrid": 0.51, "r²SCAN+rVV10": -0.37}}]}, "formation_energy_eV_per_formula_unit": {"HSE06": -1.36, "r²SCAN+rVV10": -1.38, "rev-vdW-DF2": -1.11}}, "formation_energy_when_neutral_eV": {"caution": "Some of these results are doubtful; see the notes after them.", "from bcc Ta": {"HSE06": 1.69, "r²SCAN+rVV10": 1.71, "rev-vdW-DF2": 0.87}, "notes_on_the_results": {"caution": ["The defect overlaps its images, so this value depends on the cell's size. In r²SCAN+rVV10 it moves by +0.23 eV from Γ to the zone's boundary. At the charge 0 the adatom has sunk in and pushed the atom under it towards the other face, nearly as a split interstitial, so this isn't a plain adatom's value. At the charge 0, r²SCAN+rVV10 has another shape or spin than HSE06, and rev-vdW-DF2 starts from that. At the charge 0 the same atoms were 0.8 eV lower as another defect, in HSE06, which isn't counted."]}}, "energy_released_as_the_free_neutral_atom_joins_the_sheet_eV": {"HSE06": 5.88, "r²SCAN+rVV10": 6.59, "rev-vdW-DF2": 7.39}, "charge_with_the_Fermi_level_at_mid_gap": {"HSE06": "+2 or +1", "screened hybrid": "+1", "r²SCAN+rVV10": "+1", "rev-vdW-DF2": "+1"}, "charges_stable_within_the_gap": {"HSE06": [2, 1, 0], "screened hybrid": [2, 1, 0, -1]}, "charge_transition_levels": [{"transition": "(+2/+1)", "caution": "Some of these results are doubtful; see the notes after them.", "from_the_vacuum_eV": {"HSE06": -6.27, "screened hybrid": -6.35, "r²SCAN+rVV10": -6.41, "rev-vdW-DF2": -6.67, "r²SCAN+rVV10 with spin–orbit coupling": -6.41}, "above_the_valence_band_eV": {"HSE06": 1.18, "screened hybrid": 1.67, "r²SCAN+rVV10": 0.7, "rev-vdW-DF2": 0.28, "r²SCAN+rVV10 with spin–orbit coupling": 0.7}, "below_the_conduction_band_eV": {"HSE06": 1.35, "screened hybrid": 1.91, "r²SCAN+rVV10": 1.25, "rev-vdW-DF2": 1.21, "r²SCAN+rVV10 with spin–orbit coupling": 1.26}, "notes_on_the_results": {"caution": ["At the charges +2 and +1 the adatom has sunk in and pushed the atom under it towards the other face, nearly as a split interstitial, so this isn't a plain adatom's value. At the charge +1, r²SCAN+rVV10 has another shape or spin than HSE06, and rev-vdW-DF2 starts from that. At the charge +1 the same atoms were 0.3 eV lower as another defect, in HSE06, which isn't counted."]}}, {"transition": "(+1/0)", "caution": "Some of these results are doubtful; see the notes after them.", "from_the_vacuum_eV": {"HSE06": -5.77, "screened hybrid": -5.74, "r²SCAN+rVV10": -5.8, "rev-vdW-DF2": -6.0, "r²SCAN+rVV10 with spin–orbit coupling": -5.79}, "above_the_valence_band_eV": {"HSE06": 1.68, "screened hybrid": 2.29, "r²SCAN+rVV10": 1.31, "rev-vdW-DF2": 0.94, "r²SCAN+rVV10 with spin–orbit coupling": 1.32}, "below_the_conduction_band_eV": {"HSE06": 0.85, "screened hybrid": 1.3, "r²SCAN+rVV10": 0.64, "rev-vdW-DF2": 0.54, "r²SCAN+rVV10 with spin–orbit coupling": 0.63}, "notes_on_the_results": {"caution": ["At the charges +1 and 0 the adatom has sunk in and pushed the atom under it towards the other face, nearly as a split interstitial, so this isn't a plain adatom's value. At the charge +1, r²SCAN+rVV10 has another shape or spin than HSE06, and rev-vdW-DF2 starts from that. At the charge 0, r²SCAN+rVV10 has another shape or spin than HSE06, and rev-vdW-DF2 starts from that. At the charge +1 the same atoms were 0.3 eV lower as another defect, in HSE06, which isn't counted. At the charge 0 the same atoms were 0.8 eV lower as another defect, in HSE06, which isn't counted."]}}, {"transition": "(0/-1)", "caution": "Some of these results are doubtful; see the notes after them.", "from_the_vacuum_eV": {"HSE06": -4.79, "screened hybrid": -4.76, "r²SCAN+rVV10": -4.91, "rev-vdW-DF2": -5.12, "r²SCAN+rVV10 with spin–orbit coupling": -4.96}, "above_the_valence_band_eV": {"HSE06": 2.65, "screened hybrid": 3.26, "r²SCAN+rVV10": 2.2, "rev-vdW-DF2": 1.82, "r²SCAN+rVV10 with spin–orbit coupling": 2.15}, "below_the_conduction_band_eV": {"HSE06": -0.13, "screened hybrid": 0.32, "r²SCAN+rVV10": -0.25, "rev-vdW-DF2": -0.34, "r²SCAN+rVV10 with spin–orbit coupling": -0.2}, "notes_on_the_results": {"caution": ["At the charges 0 and -1 the adatom has sunk in and pushed the atom under it towards the other face, nearly as a split interstitial, so this isn't a plain adatom's value. At the charge 0, r²SCAN+rVV10 has another shape or spin than HSE06, and rev-vdW-DF2 starts from that. At the charge -1, r²SCAN+rVV10 has another shape or spin than HSE06, and rev-vdW-DF2 starts from that. At the charge 0 the same atoms were 0.8 eV lower as another defect, in HSE06, which isn't counted. At the charge -1 the same atoms were 0.5 eV lower as another defect, in HSE06, which isn't counted."]}}], "agreement_of_the_methods": "HSE06, r²SCAN+rVV10 and rev-vdW-DF2 agree on the sign of the formation energy from the elements, and span 0.84 eV, or 49% of the largest. HSE06, screened hybrid, r²SCAN+rVV10 and rev-vdW-DF2 agree on its charge at mid-gap, though a level lies close to there. From the vacuum, the 4 functionals' (+2/+1) levels span 0.40 eV, or 16% of HSE06's gap. From the vacuum, the 4 functionals' (+1/0) levels span 0.26 eV, or 10% of HSE06's gap. From the vacuum, the 4 functionals' (0/-1) levels span 0.36 eV, or 14% of HSE06's gap.", "states": [{"charge": 2, "method": "HSE06", "net_spin_μB": 1, "structure": "One Ta lies 0.58 Å beyond the sheet's outer plane of atoms, in line with a site of Sn along the normal, with 3 S at 2.29, 2.32 and 2.34 Å and 1 Sn at 2.68 Å. Of the host's atoms, these have drawn apart: S–Sn from 2.56 to 3.29 Å, S–Sn from 2.56 to 3.32 Å and S–Sn from 2.56 to 3.34 Å.", "largest_moments_μB": ["Ta 0.66"], "Bader_charges_e": ["Ta +1.65"], "one_electron_levels_in_the_gap_eV": {"HSE06": ["1.55: up, filled, 48% on Ta, 41% on S, 12% on Sn", "2.27 (×2): up, empty, 62% on S, 32% on Sn, 6% on Ta", "2.46: up, empty, 49% on S, 28% on Ta, 23% on Sn", "2.31 (×2): down, empty, 63% on S, 33% on Sn"], "r²SCAN+rVV10 with spin–orbit coupling": ["1.50: filled", "1.66 (×2): empty", "1.70: empty", "1.82: empty", "1.85: empty", "1.92: empty"]}, "charge_correction_eV": 2.55, "nearest_atoms": ["Ta 0.00 0.00 1.98", "S -1.96 -1.14 1.69", "S 0.03 2.30 1.70", "S 2.02 -1.15 1.71", "Sn 0.01 0.00 -0.69"], "next_states_found": [{"higher_by_eV": {"HSE06": 0.01}, "net_spin_μB": 1, "structure": "One Ta lies 0.60 Å beyond the sheet's outer plane of atoms, in line with a site of Sn along the normal, with 3 S at 2.21 and 2.29 (×2) Å and 1 Sn at 2.71 Å. Of the host's atoms, these have drawn apart: S–Sn from 2.56 to 3.22 Å, S–Sn from 2.56 to 3.34 Å, S–Sn from 2.56 to 3.35 Å and S–Sn from 2.56 to 3.39 Å."}]}, {"charge": 1, "method": "HSE06", "net_spin_μB": 2, "structure": "One Ta lies 0.64 Å beyond the sheet's outer plane of atoms, in line with a site of Sn along the normal, with 3 S at 2.34 Å and 1 Sn at 2.67 Å. Of the host's atoms, these have drawn apart: S–Sn from 2.56 to 3.21 Å (×2) and S–Sn from 2.56 to 3.22 Å.", "largest_moments_μB": ["Ta 1.04", "S 0.06", "S 0.06", "S 0.06", "Sn 0.05", "Sn 0.05"], "Bader_charges_e": ["Ta +1.51"], "one_electron_levels_in_the_gap_eV": {"HSE06": ["0.03: up, filled, 58% on S, 26% on Ta, 16% on Sn", "1.69 (×2): up, filled, 45% on S, 38% on Ta, 17% on Sn", "2.37 (×2): up, empty, 61% on S, 30% on Sn, 9% on Ta", "0.23: down, filled, 57% on S, 24% on Ta, 19% on Sn"], "r²SCAN+rVV10 with spin–orbit coupling": ["1.54 (×2): filled", "1.69 (×2): empty", "1.91 (×2): empty", "1.95 (×2): empty"]}, "charge_correction_eV": 0.7, "nearest_atoms": ["Ta 0.00 0.00 2.04", "S -0.01 2.30 1.61", "S 1.99 -1.15 1.61", "S -1.99 -1.15 1.61", "Sn 0.00 0.00 -0.63"]}, {"charge": 0, "method": "HSE06", "net_spin_μB": 1, "structure": "One Ta lies 0.46 Å beyond the sheet's outer plane of atoms, in line with a site of Sn along the normal, with 3 S at 2.22 and 2.32 (×2) Å and 1 Sn at 2.71 Å. Of the host's atoms, these have drawn apart: S–Sn from 2.56 to 3.06 Å, S–Sn from 2.56 to 3.18 Å, S–Sn from 2.56 to 3.39 Å, S–Sn from 2.56 to 3.52 Å and S–Sn from 2.56 to 3.67 Å.", "largest_moments_μB": ["Ta 0.52", "Sn 0.07", "S 0.06", "S 0.06", "Sn 0.05"], "Bader_charges_e": ["Ta +1.69"], "one_electron_levels_in_the_gap_eV": {"HSE06": ["1.43: up, filled, 65% on S, 32% on Sn", "1.75: up, filled, 45% on S, 36% on Ta, 18% on Sn", "1.44: down, filled, 65% on S, 33% on Sn"], "r²SCAN+rVV10 with spin–orbit coupling": ["1.53: filled", "1.59 (×2): filled", "1.75: empty", "1.95: empty"]}, "nearest_atoms": ["Ta 0.00 0.00 1.86", "S 1.68 -1.43 2.16", "S -1.97 -1.20 1.65", "S 0.08 2.31 1.67", "Sn 0.17 0.04 -0.85"], "next_states_found": [{"higher_by_eV": {"HSE06": 0.24}, "net_spin_μB": 3, "structure": "One Ta lies 0.57 Å beyond the sheet's outer plane of atoms, in line with a site of Sn along the normal, with 3 S at 2.31 (×2) and 2.39 Å and 1 Sn at 2.66 Å. Of the host's atoms, these have drawn apart: S–Sn from 2.56 to 3.31 Å (×2) and S–Sn from 2.56 to 3.32 Å."}, {"higher_by_eV": {"HSE06": 0.31}, "net_spin_μB": 1, "structure": "One S lies 0.08 Å outwards and 1.24 Å sideways from a site of S, with 2 Sn at 2.54 Å and 1 Ta at 2.55 Å. From it, that site's other neighbours are 1 Sn at 3.39 Å. One Ta lies 0.51 Å beyond the sheet's outer plane of atoms, in a hollow, with 4 S at 2.33 (×2), 2.38 and 2.55 Å and 1 Sn at 2.72 Å. Of the host's atoms, these have drawn apart: S–Sn from 2.56 to 3.12 Å, S–Sn from 2.56 to 3.40 Å and S–Sn from 2.56 to 3.41 Å. The sheet bends by 0.3 Å across the cell."}]}, {"charge": -1, "method": "HSE06", "net_spin_μB": 0, "structure": "One S lies 0.20 Å outwards and 1.29 Å sideways from a site of S, with 1 Ta at 2.45 Å and 2 Sn at 2.59 Å. From it, that site's other neighbours are 1 Sn at 3.43 Å. One Ta lies 0.53 Å beyond the sheet's outer plane of atoms, in a hollow, with 4 S at 2.34 (×2), 2.40 and 2.45 Å and 1 Sn at 2.73 Å. Of the host's atoms, these have drawn apart: S–Sn from 2.56 to 3.10 Å and S–Sn from 2.56 to 3.33 Å (×2). The sheet bends by 0.4 Å across the cell.", "Bader_charges_e": ["S -0.91", "Ta +1.61"], "one_electron_levels_in_the_gap_eV": {"HSE06": ["0.11: filled, 91% on S, 8% on Sn", "0.18: filled, 60% on S, 26% on Ta, 14% on Sn", "1.30: filled, 66% on S, 33% on Sn", "1.76: filled, 54% on S, 24% on Sn, 22% on Ta"], "r²SCAN+rVV10 with spin–orbit coupling": ["1.58 (×2): filled", "1.63: filled", "1.72: filled", "1.87: empty"]}, "charge_correction_eV": 0.5, "nearest_atoms": ["S 0.33 0.19 1.61", "Ta -1.78 -1.03 1.82", "Sn 3.20 1.84 0.68", "S -0.24 -2.74 1.43", "S -2.50 1.16 1.42", "S -3.84 -2.22 1.46", "Sn 1.51 -1.39 -0.07", "Sn -0.45 2.00 -0.08", "Sn -2.08 -1.20 -0.88", "S 3.34 -0.26 -1.26", "S 1.44 3.01 -1.26", "S -0.17 -0.10 -1.85", "S -0.47 4.07 1.50", "S 3.30 -2.44 1.51", "S 3.24 4.36 1.83", "S 5.40 0.62 1.83"], "next_states_found": [{"higher_by_eV": {"HSE06": 0.18}, "net_spin_μB": 4, "structure": "One Ta lies 0.52 Å beyond the sheet's outer plane of atoms, in line with a site of Sn along the normal, with 3 S at 2.33 Å and 1 Sn at 2.66 Å. Of the host's atoms, these have drawn apart: S–Sn from 2.56 to 3.37 Å (×3)."}]}], "lowest_neutral_shapes_of_the_search": [{"method": "r²SCAN+rVV10, roughly, in the small cell", "above_the_lowest_eV": 0.0, "net_spin_μB": 1, "structure": "One Ta lies 0.50 Å beyond the sheet's outer plane of atoms, in line with a site of Sn along the normal, with 3 S at 2.23, 2.30 and 2.32 Å and 1 Sn at 2.72 Å. Of the host's atoms, these have drawn apart: S–Sn from 2.57 to 3.11 Å, S–Sn from 2.57 to 3.37 Å, S–Sn from 2.57 to 3.47 Å and S–Sn from 2.57 to 3.61 Å."}, {"method": "r²SCAN+rVV10, roughly, in the small cell", "above_the_lowest_eV": 0.04, "net_spin_μB": 3, "structure": "One Ta lies 0.50 Å beyond the sheet's outer plane of atoms, in line with a site of Sn along the normal, with 3 S at 2.30 and 2.32 (×2) Å and 1 Sn at 2.67 Å. Of the host's atoms, these have drawn apart: S–Sn from 2.57 to 3.37 Å and S–Sn from 2.57 to 3.42 Å (×2)."}, {"method": "r²SCAN+rVV10, roughly, in the small cell", "above_the_lowest_eV": 0.35, "net_spin_μB": 1, "structure": "One S lies 1.20 Å sideways from a site of S, with 1 Ta at 2.53 Å and 2 Sn at 2.53 Å. From it, that site's other neighbours are 1 Sn at 3.30 Å. One Ta lies 0.52 Å beyond the sheet's outer plane of atoms, in a hollow, with 4 S at 2.32 (×2), 2.39 and 2.53 Å and 1 Sn at 2.72 Å. Of the host's atoms, these have drawn apart: S–Sn from 2.57 to 3.13 Å and S–Sn from 2.57 to 3.40 Å (×2). The sheet bends by 0.2 Å across the cell."}, {"method": "r²SCAN+rVV10, roughly, in the small cell", "above_the_lowest_eV": 0.55, "net_spin_μB": 3, "structure": "One Ta lies 0.47 Å beyond the sheet's outer plane of atoms, in a hollow, with 4 S at 2.33 (×2), 2.47 and 2.77 Å and 1 Sn at 2.68 Å. Of the host's atoms, these have drawn apart: S–Sn from 2.57 to 3.26 Å, S–Sn from 2.57 to 3.40 Å and S–Sn from 2.57 to 3.41 Å (×2). The sheet bends by 0.2 Å across the cell."}], "the_same_neutral_atoms_as_another_defect": {"lower_by_eV": {"HSE06": 0.75, "r²SCAN+rVV10": 0.52}, "method": "HSE06", "net_spin_μB": 1, "structure": "One S lies 2.09 Å outwards and 0.80 Å sideways from a site of S, with 1 Ta at 2.14 Å. From it, that site's other neighbours are 3 Sn at 4.03 (×2) and 4.64 Å. One Ta lies 0.31 Å beyond the sheet's outer plane of atoms, in line with a site of S on the sheet's far side along the normal, with 3 S at 2.14 and 2.37 (×2) Å and 3 Sn at 2.81 (×2) and 3.15 Å. Of the host's atoms, these have drawn apart: S–Sn from 2.56 to 3.18 Å (×2)."}, "run_times": ["r²SCAN+rVV10 single point in our DFT code (36 atoms): 12 s on 4 vCPUs (AMD EPYC).", "r²SCAN+rVV10 rough relaxations of the search, up to eight in turn, in our DFT code, 16 runs (37 atoms): 200 to 4,768 s each on 4 vCPUs (AMD EPYC 9755).", "relaxations with a learned potential, and not DFT (37 atoms): 16 s on one shared H100.", "r²SCAN+rVV10 single point in our DFT code, 6 runs (108 to 109 atoms): 27 to 214 s each on 16 vCPUs (AMD EPYC, AMD EPYC 9755).", "r²SCAN+rVV10 relaxation in our DFT code, 15 runs (109 atoms): 188 to 571 s each on 16 vCPUs (AMD EPYC 9755, Intel Xeon 6975P-C).", "HSE06 single point in our DFT code (108 atoms): 14 s on one H100.", "HSE06 relaxation in our DFT code, 16 runs (109 atoms): 16 to 93 s each on one H100.", "r²SCAN+rVV10 search for a lower electronic state in our DFT code, 6 runs (109 atoms): 327 to 587 s each on 16 vCPUs (AMD EPYC 9755, Intel Xeon Platinum 8488C).", "HSE06 search for a lower electronic state in our DFT code, 6 runs (109 atoms): 29 to 49 s each on one H100.", "screened hybrid single point in our DFT code (108 atoms): 26 s on one H200.", "screened hybrid single point with a search for a lower electronic state in our DFT code, 4 runs (109 atoms): 52 to 122 s each on one H100.", "rev-vdW-DF2 single point in our DFT code (108 atoms): 23 s on 16 vCPUs (AMD EPYC).", "rev-vdW-DF2 relaxation with a search for a lower electronic state in our DFT code, 4 runs (109 atoms): 172 to 621 s each on 16 vCPUs (AMD EPYC 9755).", "r²SCAN+rVV10 spin–orbit single point in our DFT code (108 atoms): 13 s on one H200.", "r²SCAN+rVV10 spin–orbit single point with a search for a lower electronic state in our DFT code, 4 runs (109 atoms): 22 to 38 s each on one H100."]}